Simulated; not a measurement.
{"subject": "A step of wet etching: the Si–N bond of Si(OH)₃–NH₂, attacked in water by water, helped by H₂PO₄⁻, with 3 further water molecules", "context": "The cluster is a free molecule that stands for one site of silicon nitride, with no lattice to hold it. The etchant is met in phosphate buffers. Clusters and etchants are crossed systematically, so this needn't be a workable etch, and one step's rate isn't a film's etch rate.", "cluster_smiles": "O[Si:1](O)(O)[NH2:2]", "etchant_smiles": "[OH2:3].[O-]P(O)(O)=O", "numbered_atoms": "1 is the centre, 2 leaves it, and 3 or an atom like it attacks. Protons on N, O, S and halogens are free to move, so the names are of the starting forms.", "total_charge": -1, "method": {"search": "A learned potential (OrbMol-v2), with a correction for the solvent that we fitted to DFT, searched at random for the complexes, intermediates and saddles, with protons passing directly or by way of the other molecules. It kept only paths on which the named etchant breaks the named bond, though a water may bind the centre too, and which leave the cluster's other bonds whole. So an attack by another of the molecules, on another bond or on a capping group may be faster. Most of that search ran on a quicker network that we taught to copy the potential, which then refined the lowest. All structures are closed shells, so no path by way of radicals, or of the solid's own electrons and holes, was searched.", "structures_and_vibrations": "B3LYP-D4 in PySCF, in a C-PCM continuum of water with SMD's radii (but at least 2 Å for metals), then converged the lowest candidates, followed each saddle downhill to both its ends by relaxations in short steps, and gave the vibrations, by differences of its forces. Its basis is def2-SVP on H to F, and def2-TZVP on heavier atoms without the main groups' f functions, with diffuse functions on N, chalcogens and halogens. Every structure, vibration and energy here is from DFT or beyond. ", "energies": "Final energies are single points by PySCF, in the def2-TZVPD basis with density fitting, in SMD's continuum of water at 25 °C, with SMD18's radii for Br and I and at least 2 Å for each metal. Elements past Kr have def2's scalar-relativistic core potentials, and there is no other relativity, no spin–orbit coupling and no counterpoise correction. The second continuum is C-PCM, with 1.2 times the van der Waals radii (1.32 Å for H, and at least 2.4 Å for metals) and no surface tensions. The values in a vacuum are on the same structures. There most ions with two or more negative charges don't bind their last electrons, which only the basis holds in. CCSD(T) is a composite estimate of its basis limit in a vacuum, with ωB97M-V's solvation energy added: Hartree–Fock in quadruple zeta, MP2's correlation extrapolated from triple and quadruple zeta (both by PySCF), and Psi4's DLPNO-CCSD(T) less its local MP2 in triple zeta, with its normal cut-offs, but for a tight one on pairs and looser ones on triples. The bases are jun-cc-pV(n+d)Z for H, B to F and Al to Cl, cc-pwCVnZ for the d block, and aug-cc-pwCVnZ less its highest diffuse shell for the heavier p block, with core potentials from Cu on. The d block's outer cores and the heavier p block's d shells are correlated, and other cores are frozen. On 14 small reactions of ours, the local approximation was 0.014 eV (0.6% of their mean size) from canonical CCSD(T) on average, and at most 0.04 eV (3%), and bound every complex a little too weakly.", "charges_and_bond_orders": "Charges, Wiberg's bond orders (both in intrinsic atomic orbitals) and frontier levels are ωB97M-V's in SMD. Atoms are numbered by their lines in that point's own structure, and angles are in degrees.", "free_energies": "A free energy adds to each method's energy the zero-point and thermal terms of a rigid rotor and harmonic oscillator, with Grimme's free-rotor entropy for soft modes, at 1 mol/L. Each state is the lowest arrangement that was found for it, with no symmetry number or entropy of conformers, so values are for one bond. Changes of conformer and of hydrogen bonds, the moves of protons away from an intermediate's centre or within the reactants' and products' complexes, and a metal's uptake of water are all taken to be fast.", "barriers_and_rates": "The barrier is the largest rise in free energy along the path, from the separate reactants, their complex, or any intermediate that is reached before that rise's top. B3LYP-D4, with estimated thermal terms, judges which minima off the path are so reached. But where such a minimum seemed deep enough to raise the barrier, and its way in lay within about 30 kJ/mol of that top, ωB97M-V at 25 °C settles it for all methods. Every method's barrier is along the path that is lowest by ωB97M-V, which needn't be its own lowest. Rates are Eyring's, with no tunnelling or recrossing. The continuum is that of pure water at 25 °C at every temperature, which is a rough stand-in for a hot or concentrated bath, and its own entropy is counted in the energy. Bringing molecules together costs a gas's entropy here, so a barrier from the separate reactants probably grows too fast with temperature, by roughly 15 kJ/mol in 100 K, and these rates give no reliable activation energy. One sort of minimum off the path doesn't count towards the barrier: one with another of the molecules on its centre, if breaking the named bond from there was found to be clearly easier than returning to the path."}, "known_errors": "These calculations missed their check against measurements, in every method. On 31 measured rates of molecules in water, ωB97M-V's barriers are 13 kJ/mol (17%) off on average, which is over a hundredfold in rate. It orders 49 of 53 clearly different pairs of molecules' rates rightly, but its differences are about as far off as the measured ones are large. Against 19 etch rates of Si, Ge and their compounds, each taken as one site's barrier, it's 27 kJ/mol (30%) off, and orders only 16 of 21 clear pairs rightly, so it doesn't predict selectivities. Its 22 activation energies are 30 kJ/mol (51%) too low on average. No molecule tested an oxidation, fluoride's attack on Si, or any bond of Si or Ge but Si–O, and nothing tested HfO₂, ZrO₂, a low-k film or any III–V compound but AlN. For Si–N bonds, ωB97M-V's barriers are 38 kJ/mol (40%) too low on average against six etch rates of silicon nitride, and they wrongly make it faster than silica in dilute HF. Water's own path also runs in such a bath, so a barrier above water's doesn't mean that this etchant slows the step. In our own tests, three new searches in place of the one, with an earlier and less thorough way of following them up, moved 102 barriers by 4 kJ/mol (6%) on average, 13 of them by over 10, and by at most 26. Converging and vibrating the structures again in a triple-zeta basis on every atom moved 21 smaller cases' barriers by 1.2 kJ/mol (1.4%) on average, and by at most 4. The forces leave out the grid's response. Adding it, on a finer grid, moved 34 structures' free energies by 0.3 kJ/mol on average (0.4% of a typical barrier), and by at most 3.", "separate_reactants": {"about": "The zero of every level is the cluster alone at 1 mol/L, and the etchant together with its waters at 1 mol/L, each in the continuum.", "cluster": {"centre": "Si2", "centre's_charge": 1.91, "centre's_neighbours": [{"atoms": "Si2–N1", "group": "NH₂, which leaves", "length_ang": 1.694, "bond_order": 0.83, "charge": -1.07, "hydrogen_bonds_accepted": 0}, {"atoms": "Si2–O3", "group": "OH", "length_ang": 1.649, "bond_order": 0.73, "charge": -0.92, "hydrogen_bonds_accepted": 0, "angle_from_the_leaving_atom": 118}, {"atoms": "Si2–O4", "group": "OH", "length_ang": 1.646, "bond_order": 0.74, "charge": -0.92, "hydrogen_bonds_accepted": 0, "angle_from_the_leaving_atom": 104}, {"atoms": "Si2–O5", "group": "OH", "length_ang": 1.644, "bond_order": 0.73, "charge": -0.92, "hydrogen_bonds_accepted": 0, "angle_from_the_leaving_atom": 111}], "highest_filled_eV": -10.012, "lowest_empty_eV": 0.642}, "etchant_with_its_waters": {"molecules": "H₂PO₄⁻ + 4 H₂O", "highest_filled_eV": -10.223}}, "mechanism": "associative: the centre takes a new group, and the bond breaks afterwards", "lowest_path_found": [{"point": "the reactants' complex", "molecules": "SiH₆NO₃⁺ + HPO₄²⁻ + 4 H₂O", "free_energy_at_25_C_kJ_per_mol": {"ωB97M-V": 12.0, "PBE0-D3(BJ)": 0.1, "r²SCAN-D4": -2.9, "LC-ωPBE-D3(BJ)": 7.5, "ωB97M-V in C-PCM": 16.4}, "energy_without_thermal_terms_by_ωB97M-V_kJ_per_mol": -55.7, "centre": "Si2", "centre's_charge": 1.92, "centre's_neighbours": [{"atoms": "Si2–N5", "group": "NH₃, which leaves", "length_ang": 1.823, "bond_order": 0.55, "charge": -0.83, "hydrogen_bonds_accepted": 0}, {"atoms": "Si2–O1", "group": "OH", "length_ang": 1.617, "bond_order": 0.81, "charge": -0.93, "hydrogen_bonds_accepted": 0, "angle_from_the_leaving_atom": 108}, {"atoms": "Si2–O3", "group": "OH", "length_ang": 1.616, "bond_order": 0.8, "charge": -0.94, "hydrogen_bonds_accepted": 1, "angle_from_the_leaving_atom": 104}, {"atoms": "Si2–O4", "group": "OH", "length_ang": 1.617, "bond_order": 0.81, "charge": -0.93, "hydrogen_bonds_accepted": 0, "angle_from_the_leaving_atom": 106}]}, {"point": "saddle 1", "what": "Between the two ends of its descents, Si2–O12 forms, H15 moves from O11 to O1 and H24 moves from O12 to O7.", "unstable_mode_per_cm": "589i", "that_mode_mostly_changes": ["O1–H15", "O11–H15"], "free_energy_at_25_C_kJ_per_mol": {"ωB97M-V": 23.0, "PBE0-D3(BJ)": 16.7, "r²SCAN-D4": 7.2, "LC-ωPBE-D3(BJ)": 17.8, "ωB97M-V in C-PCM": 28.4}, "energy_without_thermal_terms_by_ωB97M-V_kJ_per_mol": -36.9, "centre": "Si2", "centre's_charge": 1.85, "centre's_neighbours": [{"atoms": "Si2–N5", "group": "NH₃, which leaves", "length_ang": 1.94, "bond_order": 0.44, "charge": -0.76, "hydrogen_bonds_accepted": 0}, {"atoms": "Si2–O1", "group": "O", "length_ang": 1.615, "bond_order": 0.82, "charge": -0.98, "hydrogen_bonds_accepted": 3, "angle_from_the_leaving_atom": 94}, {"atoms": "Si2–O3", "group": "OH", "length_ang": 1.655, "bond_order": 0.73, "charge": -0.94, "hydrogen_bonds_accepted": 0, "angle_from_the_leaving_atom": 90}, {"atoms": "Si2–O4", "group": "OH", "length_ang": 1.662, "bond_order": 0.72, "charge": -0.92, "hydrogen_bonds_accepted": 0, "angle_from_the_leaving_atom": 88}, {"atoms": "Si2–O12", "group": "OH₂", "length_ang": 1.985, "bond_order": 0.36, "charge": -0.71, "hydrogen_bonds_accepted": 0, "angle_from_the_leaving_atom": 175}], "other_changing_bonds": [{"atoms": "O1–H15", "length_ang": 1.251, "bond_order": 0.38}, {"atoms": "O7–H24", "length_ang": 1.498, "bond_order": 0.2}, {"atoms": "O11–H15", "length_ang": 1.167, "bond_order": 0.47}, {"atoms": "O12–H24", "length_ang": 1.036, "bond_order": 0.63}]}, {"point": "intermediate 1", "what": "an adduct", "molecules": "SiH₇NO₄ + H₂PO₄⁻ + 3 H₂O", "free_energy_at_25_C_kJ_per_mol": {"ωB97M-V": -10.7, "PBE0-D3(BJ)": -13.1, "r²SCAN-D4": -18.8, "LC-ωPBE-D3(BJ)": -13.7, "ωB97M-V in C-PCM": -9.1}, "energy_without_thermal_terms_by_ωB97M-V_kJ_per_mol": -87.3, "centre": "Si2", "centre's_charge": 1.85, "centre's_neighbours": [{"atoms": "Si2–N5", "group": "NH₃, which leaves", "length_ang": 1.981, "bond_order": 0.41, "charge": -0.76, "hydrogen_bonds_accepted": 0}, {"atoms": "Si2–O1", "group": "OH", "length_ang": 1.673, "bond_order": 0.7, "charge": -0.91, "hydrogen_bonds_accepted": 1, "angle_from_the_leaving_atom": 85}, {"atoms": "Si2–O3", "group": "OH", "length_ang": 1.689, "bond_order": 0.66, "charge": -0.89, "hydrogen_bonds_accepted": 1, "angle_from_the_leaving_atom": 85}, {"atoms": "Si2–O4", "group": "OH", "length_ang": 1.676, "bond_order": 0.71, "charge": -0.92, "hydrogen_bonds_accepted": 0, "angle_from_the_leaving_atom": 85}, {"atoms": "Si2–O12", "group": "OH", "length_ang": 1.742, "bond_order": 0.6, "charge": -0.9, "hydrogen_bonds_accepted": 1, "angle_from_the_leaving_atom": 176}]}, {"point": "saddle 2", "what": "Between the two ends of its descents, Si2–N5 breaks.", "unstable_mode_per_cm": "187i", "that_mode_mostly_changes": ["Si2–N5"], "free_energy_at_25_C_kJ_per_mol": {"ωB97M-V": 2.8, "PBE0-D3(BJ)": 3.7, "r²SCAN-D4": -4.1, "LC-ωPBE-D3(BJ)": 6.2, "ωB97M-V in C-PCM": 2.1}, "energy_without_thermal_terms_by_ωB97M-V_kJ_per_mol": -69.6, "centre": "Si2", "centre's_charge": 1.88, "centre's_neighbours": [{"atoms": "Si2–N5", "group": "NH₃, which leaves", "length_ang": 2.447, "bond_order": 0.22, "charge": -0.81, "hydrogen_bonds_accepted": 0}, {"atoms": "Si2–O1", "group": "OH", "length_ang": 1.653, "bond_order": 0.73, "charge": -0.91, "hydrogen_bonds_accepted": 1, "angle_from_the_leaving_atom": 78}, {"atoms": "Si2–O3", "group": "OH", "length_ang": 1.659, "bond_order": 0.71, "charge": -0.88, "hydrogen_bonds_accepted": 1, "angle_from_the_leaving_atom": 82}, {"atoms": "Si2–O4", "group": "OH", "length_ang": 1.65, "bond_order": 0.74, "charge": -0.91, "hydrogen_bonds_accepted": 0, "angle_from_the_leaving_atom": 83}, {"atoms": "Si2–O12", "group": "OH", "length_ang": 1.685, "bond_order": 0.65, "charge": -0.9, "hydrogen_bonds_accepted": 1, "angle_from_the_leaving_atom": 177}]}, {"point": "the products' complex", "molecules": "SiH₄O₄ + HPO₄²⁻ + NH₄⁺ + 3 H₂O", "free_energy_at_25_C_kJ_per_mol": {"ωB97M-V": -52.7, "PBE0-D3(BJ)": -63.3, "r²SCAN-D4": -69.0, "LC-ωPBE-D3(BJ)": -55.9, "ωB97M-V in C-PCM": -53.6}, "energy_without_thermal_terms_by_ωB97M-V_kJ_per_mol": -119.7, "centre": "Si2", "centre's_charge": 1.93, "centre's_neighbours": [{"atoms": "Si2–N5", "group": "NH₄, which leaves", "length_ang": 6.304, "bond_order": 0, "charge": -0.62, "hydrogen_bonds_accepted": 0}, {"atoms": "Si2–O1", "group": "OH", "length_ang": 1.642, "bond_order": 0.73, "charge": -0.94, "hydrogen_bonds_accepted": 1}, {"atoms": "Si2–O3", "group": "OH", "length_ang": 1.637, "bond_order": 0.76, "charge": -0.95, "hydrogen_bonds_accepted": 0}, {"atoms": "Si2–O4", "group": "OH", "length_ang": 1.629, "bond_order": 0.77, "charge": -0.96, "hydrogen_bonds_accepted": 0}, {"atoms": "Si2–O6", "group": "OH", "length_ang": 1.642, "bond_order": 0.74, "charge": -0.92, "hydrogen_bonds_accepted": 0}]}], "barrier": {"at_25_C_kJ_per_mol": {"ωB97M-V": 23.0, "PBE0-D3(BJ)": 16.7, "r²SCAN-D4": 14.7, "LC-ωPBE-D3(BJ)": 20.0, "ωB97M-V in C-PCM": 28.4}, "range_over_the_methods_kJ_per_mol": 13.7, "that_range_as_percent_of_ωB97M-V's_barrier": 60, "by_ωB97M-V_it_runs": "from the separate reactants to saddle 1", "its_parts_by_ωB97M-V_kJ_per_mol": {"energy_in_a_vacuum": -4.0, "the_continuum": -32.9, "zero_point_energy": 7.2, "thermal_enthalpy": -2.6, "minus_T_times_entropy": 55.2}, "the_same_rise_by_the_structures'_B3LYP-D4_kJ_per_mol": 16.6}, "rates": [{"celsius": 25, "barrier_by_ωB97M-V_kJ_per_mol": 23.0, "log10_of_the_rate_per_second_with_1_mol_per_L_of_etchant": {"ωB97M-V": 8.8, "PBE0-D3(BJ)": 9.9, "r²SCAN-D4": 10.2, "LC-ωPBE-D3(BJ)": 9.3, "ωB97M-V in C-PCM": 7.8}, "log10_of_the_dilute_rate_constant_from_the_separate_reactants_by_ωB97M-V_L_per_mol_s": 8.8}, {"celsius": 80, "barrier_by_ωB97M-V_kJ_per_mol": 33.8, "log10_of_the_rate_per_second_with_1_mol_per_L_of_etchant": {"ωB97M-V": 7.9, "PBE0-D3(BJ)": 8.8, "r²SCAN-D4": 10.2, "LC-ωPBE-D3(BJ)": 8.6, "ωB97M-V in C-PCM": 7.1}}, {"celsius": 160, "barrier_by_ωB97M-V_kJ_per_mol": 49.8, "log10_of_the_rate_per_second_with_1_mol_per_L_of_etchant": {"ωB97M-V": 6.9, "PBE0-D3(BJ)": 7.7, "r²SCAN-D4": 8.8, "LC-ωPBE-D3(BJ)": 7.6, "ωB97M-V in C-PCM": 6.3}}], "another_path": {"mechanism": "associative: the centre takes a new group, and the bond breaks afterwards", "points": ["the reactants' complex", {"point": "saddle 3", "what": "Between the two ends of its descents, Si2–O12 forms.", "unstable_mode_per_cm": "62i", "that_mode_mostly_changes": ["Si2–O12"], "free_energy_at_25_C_kJ_per_mol": {"ωB97M-V": 32.0, "PBE0-D3(BJ)": 26.7, "r²SCAN-D4": 18.2, "LC-ωPBE-D3(BJ)": 30.5, "ωB97M-V in C-PCM": 40.4}, "energy_without_thermal_terms_by_ωB97M-V_kJ_per_mol": -35.9, "centre": "Si2", "centre's_charge": 1.91, "centre's_neighbours": [{"atoms": "Si2–N5", "group": "NH₃, which leaves", "length_ang": 1.853, "bond_order": 0.52, "charge": -0.78, "hydrogen_bonds_accepted": 0}, {"atoms": "Si2–O1", "group": "OH", "length_ang": 1.602, "bond_order": 0.84, "charge": -0.93, "hydrogen_bonds_accepted": 1, "angle_from_the_leaving_atom": 100}, {"atoms": "Si2–O3", "group": "OH", "length_ang": 1.614, "bond_order": 0.81, "charge": -0.94, "hydrogen_bonds_accepted": 0, "angle_from_the_leaving_atom": 102}, {"atoms": "Si2–O4", "group": "OH", "length_ang": 1.63, "bond_order": 0.77, "charge": -0.91, "hydrogen_bonds_accepted": 0, "angle_from_the_leaving_atom": 97}, {"atoms": "Si2–O12", "group": "OH₂", "length_ang": 2.8, "bond_order": 0.08, "charge": -0.82, "hydrogen_bonds_accepted": 0, "angle_from_the_leaving_atom": 171}]}, {"point": "intermediate 2", "what": "an adduct", "molecules": "SiH₈NO₄⁺ + HPO₄²⁻ + 3 H₂O", "free_energy_at_25_C_kJ_per_mol": {"ωB97M-V": 8.2, "PBE0-D3(BJ)": 2.3, "r²SCAN-D4": -6.1, "LC-ωPBE-D3(BJ)": 2.5, "ωB97M-V in C-PCM": 16.6}, "energy_without_thermal_terms_by_ωB97M-V_kJ_per_mol": -64.8, "centre": "Si2", "centre's_charge": 1.86, "centre's_neighbours": [{"atoms": "Si2–N5", "group": "NH₃, which leaves", "length_ang": 1.946, "bond_order": 0.44, "charge": -0.76, "hydrogen_bonds_accepted": 0}, {"atoms": "Si2–O1", "group": "OH", "length_ang": 1.659, "bond_order": 0.72, "charge": -0.92, "hydrogen_bonds_accepted": 1, "angle_from_the_leaving_atom": 88}, {"atoms": "Si2–O3", "group": "OH", "length_ang": 1.647, "bond_order": 0.74, "charge": -0.94, "hydrogen_bonds_accepted": 0, "angle_from_the_leaving_atom": 89}, {"atoms": "Si2–O4", "group": "OH", "length_ang": 1.664, "bond_order": 0.72, "charge": -0.92, "hydrogen_bonds_accepted": 0, "angle_from_the_leaving_atom": 87}, {"atoms": "Si2–O12", "group": "OH₂", "length_ang": 1.866, "bond_order": 0.45, "charge": -0.74, "hydrogen_bonds_accepted": 0, "angle_from_the_leaving_atom": 177}]}, {"point": "saddle 4", "what": "Between the two ends of its descents, H24 moves from O12 to O7.", "unstable_mode_per_cm": "392i", "that_mode_mostly_changes": ["O7–H24", "O12–H24"], "free_energy_at_25_C_kJ_per_mol": {"ωB97M-V": 3.1, "PBE0-D3(BJ)": -3.0, "r²SCAN-D4": -12.0, "LC-ωPBE-D3(BJ)": -2.6, "ωB97M-V in C-PCM": 9.3}, "energy_without_thermal_terms_by_ωB97M-V_kJ_per_mol": -64.5, "note": "By ωB97M-V, with the thermal terms, it lies under a neighbouring minimum, and so is no barrier from that side.", "centre": "Si2", "centre's_charge": 1.86, "centre's_neighbours": [{"atoms": "Si2–N5", "group": "NH₃, which leaves", "length_ang": 1.957, "bond_order": 0.43, "charge": -0.76, "hydrogen_bonds_accepted": 0}, {"atoms": "Si2–O1", "group": "OH", "length_ang": 1.665, "bond_order": 0.71, "charge": -0.92, "hydrogen_bonds_accepted": 1, "angle_from_the_leaving_atom": 87}, {"atoms": "Si2–O3", "group": "OH", "length_ang": 1.65, "bond_order": 0.74, "charge": -0.94, "hydrogen_bonds_accepted": 0, "angle_from_the_leaving_atom": 88}, {"atoms": "Si2–O4", "group": "OH", "length_ang": 1.669, "bond_order": 0.71, "charge": -0.92, "hydrogen_bonds_accepted": 0, "angle_from_the_leaving_atom": 86}, {"atoms": "Si2–O12", "group": "OH₂", "length_ang": 1.833, "bond_order": 0.48, "charge": -0.77, "hydrogen_bonds_accepted": 0, "angle_from_the_leaving_atom": 177}], "other_changing_bonds": [{"atoms": "O7–H24", "length_ang": 1.285, "bond_order": 0.35}, {"atoms": "O12–H24", "length_ang": 1.141, "bond_order": 0.49}]}, "intermediate 1", "saddle 2", "the products' complex"], "barrier_at_25_C_kJ_per_mol": {"ωB97M-V": 32.0, "PBE0-D3(BJ)": 26.7, "r²SCAN-D4": 21.1, "LC-ωPBE-D3(BJ)": 30.5, "ωB97M-V in C-PCM": 40.4}}, "other_minima": [{"point": "intermediate 3", "what": "an adduct", "molecules": "SiH₇PNO₇⁻ + 4 H₂O", "free_energy_at_25_C_kJ_per_mol": {"ωB97M-V": -30.9, "PBE0-D3(BJ)": -28.9, "r²SCAN-D4": -34.3, "LC-ωPBE-D3(BJ)": -32.9, "ωB97M-V in C-PCM": -29.4}, "energy_without_thermal_terms_by_ωB97M-V_kJ_per_mol": -101.2, "centre": "Si2", "centre's_charge": 1.85, "centre's_neighbours": [{"atoms": "Si2–N5", "group": "NH₃, which leaves", "length_ang": 1.981, "bond_order": 0.41, "charge": -0.76, "hydrogen_bonds_accepted": 0}, {"atoms": "Si2–O1", "group": "OH", "length_ang": 1.663, "bond_order": 0.72, "charge": -0.95, "hydrogen_bonds_accepted": 0, "angle_from_the_leaving_atom": 86}, {"atoms": "Si2–O3", "group": "OH", "length_ang": 1.673, "bond_order": 0.71, "charge": -0.94, "hydrogen_bonds_accepted": 0, "angle_from_the_leaving_atom": 86}, {"atoms": "Si2–O4", "group": "OH", "length_ang": 1.669, "bond_order": 0.71, "charge": -0.94, "hydrogen_bonds_accepted": 0, "angle_from_the_leaving_atom": 85}, {"atoms": "Si2–O9", "group": "O(P)", "length_ang": 1.775, "bond_order": 0.53, "charge": -1.0, "hydrogen_bonds_accepted": 0, "angle_from_the_leaving_atom": 178}]}], "ways_into_side_wells": [{"from": "the reactants' complex", "to": "intermediate 3", "point": "saddle 5", "what": "Between the two ends of its descents, Si2–O9 forms.", "unstable_mode_per_cm": "73i", "that_mode_mostly_changes": ["Si2–O9"], "free_energy_at_25_C_kJ_per_mol": {"ωB97M-V": 23.6, "PBE0-D3(BJ)": 17.7, "r²SCAN-D4": 11.7, "LC-ωPBE-D3(BJ)": 21.0, "ωB97M-V in C-PCM": 25.6}, "energy_without_thermal_terms_by_ωB97M-V_kJ_per_mol": -39.6, "centre": "Si2", "centre's_charge": 1.9, "centre's_neighbours": [{"atoms": "Si2–N5", "group": "NH₃, which leaves", "length_ang": 1.85, "bond_order": 0.52, "charge": -0.78, "hydrogen_bonds_accepted": 0}, {"atoms": "Si2–O1", "group": "OH", "length_ang": 1.607, "bond_order": 0.82, "charge": -0.94, "hydrogen_bonds_accepted": 0, "angle_from_the_leaving_atom": 99}, {"atoms": "Si2–O3", "group": "OH", "length_ang": 1.612, "bond_order": 0.82, "charge": -0.95, "hydrogen_bonds_accepted": 0, "angle_from_the_leaving_atom": 99}, {"atoms": "Si2–O4", "group": "OH", "length_ang": 1.635, "bond_order": 0.76, "charge": -0.92, "hydrogen_bonds_accepted": 0, "angle_from_the_leaving_atom": 98}, {"atoms": "Si2–O9", "group": "O(P)", "length_ang": 2.702, "bond_order": 0.1, "charge": -1.05, "hydrogen_bonds_accepted": 1, "angle_from_the_leaving_atom": 168}]}], "net_reaction": {"about": "That bond's reaction with the neutral reagent, between separate molecules in the continuum with no explicit water, each at 1 mol/L but for water, which is pure. Against eight measured equilibria, ωB97M-V's net reactions are 28 kJ/mol (109%) too favourable for the four in which HF replaces a borate's OH, and 6 (47%) off on average for the rest.", "smiles": "N[Si](O)(O)O + O >> N + O[Si](O)(O)O", "free_energy_at_25_C_kJ_per_mol": {"ωB97M-V": -44.4, "PBE0-D3(BJ)": -42.2, "r²SCAN-D4": -47.3, "LC-ωPBE-D3(BJ)": -41.1, "CCSD(T)": -44.9, "ωB97M-V in C-PCM": -50.0}, "energy_without_thermal_terms_by_ωB97M-V_kJ_per_mol": -36.4}, "other_saddles_or_held_points": {"about": "These are the structures' own B3LYP-D4 energies, with no thermal terms, above the reactants' complex. None is on the paths above.", "list": [{"between": ["intermediate 1", "an adduct"], "is_a_saddle": true, "energy_kJ_per_mol": 36.7, "changing_bonds_ang": ["O–H 1.24", "O–H 1.48", "O–H 1.18", "O–H 1.04"]}, {"between": ["the reactants' complex", "an adduct"], "is_a_saddle": true, "energy_kJ_per_mol": 41.7, "changing_bonds_ang": ["Si–O 2.27"]}]}, "starts_in_the_search": 10040, "series": ["Si–NH₂, with NH₂ or OH on the centre, in which what changes is the number of OH groups on the centre", "Si(OH)₃ bound to N, in which what changes is the group that leaves", "M(OH)₃–NH₂, in which what changes is the element M", "Si(OH)₃–NH₂ with each etchant"], "structures_ang": {"the separate cluster": ["N -0.417 1.092 0.897", "Si 0.075 -0.104 -0.197", "O 1.586 -0.743 -0.027", "O -1.065 -1.280 -0.042", "O 0.206 0.508 -1.717", "H -0.840 0.843 1.788", "H 0.068 1.985 0.951", "H 1.810 -1.150 0.822", "H -0.874 -2.156 -0.409", "H -0.549 1.004 -2.066"], "the reactants' complex": ["O -1.284 -0.465 2.780", "Si -0.778 0.350 1.478", "O -1.236 -0.297 0.069", "O -1.172 1.908 1.662", "N 1.043 0.278 1.439", "O 1.433 -2.491 0.581", "O 1.616 1.247 -1.018", "P 1.371 0.183 -2.102", "O 2.600 -0.219 -2.873", "O 0.367 0.847 -3.197", "O 0.602 -1.018 -1.494", "O -0.270 3.133 -0.540", "O -0.533 -3.016 2.433", "O -2.028 1.438 -1.978", "H -1.095 -1.446 2.746", "H -0.505 -0.630 -0.597", "H -0.885 2.490 0.897", "H 1.389 0.710 0.525", "H 1.395 -0.697 1.434", "H 1.218 -2.044 -0.283", "H 2.218 -3.036 0.423", "H 1.487 0.769 2.224", "H -0.519 1.074 -2.819", "H 0.472 2.506 -0.762", "H -0.985 2.848 -1.143", "H 0.164 -2.938 1.737", "H -1.227 -3.564 2.036", "H -2.876 1.288 -2.420", "H -1.982 0.794 -1.237"], "saddle 1": ["O -0.378 -0.834 -0.416", "Si 1.191 -1.014 -0.081", "O 1.802 -0.353 1.307", "O 2.251 -1.808 -1.085", "N 0.928 -2.701 0.840", "O -1.635 0.453 1.700", "O -0.019 2.553 -0.767", "P -1.428 2.269 -1.314", "O -2.451 2.335 -0.067", "O -1.935 3.240 -2.336", "O -1.463 0.795 -1.835", "O 1.612 0.642 -1.091", "O 0.672 2.110 1.793", "O -2.034 -2.940 -0.742", "H -0.908 0.015 -1.167", "H 1.560 0.586 1.487", "H 2.607 -1.297 -1.825", "H 1.797 -3.075 1.234", "H 0.545 -3.424 0.224", "H -2.118 -3.054 -1.700", "H -1.228 -0.115 1.001", "H 0.270 -2.600 1.619", "H -0.883 0.993 2.017", "H 0.963 1.442 -0.979", "H 2.508 0.990 -0.955", "H 1.029 2.884 2.252", "H 0.399 2.416 0.888", "H -2.232 1.658 0.634", "H -1.424 -2.164 -0.634"], "intermediate 1": ["O 0.076 -0.600 -1.092", "Si 1.260 -0.788 0.075", "O 0.809 -0.964 1.693", "O 2.802 -1.220 -0.418", "N 0.859 -2.724 -0.054", "O -2.508 -0.925 -0.140", "O -0.516 2.377 0.833", "P -1.482 2.548 -0.436", "O -2.795 1.711 -0.064", "O -1.896 3.979 -0.549", "O -0.800 1.907 -1.633", "O 1.597 0.905 0.308", "O 1.834 2.338 -2.078", "O -1.721 -1.826 2.358", "H -0.167 0.332 -1.329", "H 0.922 -0.153 2.211", "H 3.432 -0.485 -0.430", "H -0.112 -2.936 0.196", "H 1.453 -3.285 0.562", "H -1.709 -2.790 2.454", "H -2.345 -1.279 0.767", "H 1.002 -3.075 -1.005", "H -1.616 -0.946 -0.556", "H 0.298 1.801 0.665", "H 1.878 1.391 -0.499", "H 2.063 3.273 -1.966", "H 0.847 2.298 -1.988", "H -2.684 0.710 -0.065", "H -0.783 -1.576 2.178"], "saddle 2": ["O -0.372 -0.969 -0.669", "Si 1.148 -1.006 -0.024", "O 1.270 -0.938 1.630", "O 2.313 -1.812 -0.870", "N 0.340 -3.266 0.453", "O -0.432 0.998 2.781", "O -0.120 2.446 0.291", "P -1.317 2.467 -0.789", "O -2.614 2.086 0.065", "O -1.513 3.856 -1.297", "O -1.037 1.371 -1.803", "O 1.687 0.570 -0.276", "O 1.435 1.288 -2.914", "O -2.369 -0.312 1.219", "H -0.610 -0.119 -1.137", "H 1.062 -1.743 2.123", "H 2.238 -2.772 -0.946", "H 0.962 -3.919 0.939", "H 0.075 -3.712 -0.429", "H -1.783 0.044 1.926", "H -0.410 1.673 2.074", "H -0.518 -3.206 1.007", "H 0.248 0.353 2.491", "H 0.589 1.761 0.100", "H 1.803 0.819 -1.224", "H 1.749 2.174 -3.147", "H 0.493 1.410 -2.628", "H -2.579 1.169 0.474", "H -1.737 -0.712 0.581"], "the products' complex": ["O -2.117 -0.220 -0.712", "Si -1.942 -1.252 -1.977", "O -1.115 -2.581 -1.498", "O -1.267 -0.495 -3.252", "N 2.425 0.578 2.186", "O -3.409 -1.743 -2.527", "O -0.168 1.503 -0.437", "P 1.138 1.167 -1.172", "O 2.083 2.498 -1.087", "O 1.977 0.119 -0.444", "O 0.897 0.850 -2.639", "O 0.664 -2.098 0.459", "O -0.234 1.497 2.218", "O -1.463 -0.993 1.931", "H -1.396 0.480 -0.609", "H -0.425 -2.452 -0.788", "H -0.431 0.034 -3.057", "H 1.507 0.983 2.467", "H 2.356 0.384 1.142", "H 3.179 1.243 2.380", "H -3.888 -2.411 -2.016", "H 1.680 3.273 -1.512", "H -0.218 1.592 1.220", "H 1.148 -1.301 0.122", "H 0.005 -1.737 1.095", "H -0.639 2.306 2.564", "H 2.600 -0.291 2.700", "H -1.092 -0.120 2.191", "H -1.855 -0.812 1.049"], "saddle 3": ["O -0.450 -1.077 -0.587", "Si 0.887 -1.655 0.080", "O 1.209 -1.221 1.601", "O 2.204 -1.926 -0.841", "N 0.392 -3.430 0.279", "O -0.264 0.739 2.556", "O -0.124 2.324 0.491", "P -1.222 2.337 -0.583", "O -2.635 2.049 0.170", "O -1.398 3.664 -1.275", "O -1.014 1.160 -1.567", "O 1.993 0.867 -0.427", "O 1.170 1.178 -3.118", "O -2.492 -0.426 1.357", "H -0.626 -0.126 -0.985", "H 0.687 -0.476 2.024", "H 2.742 -1.138 -1.021", "H 1.111 -3.990 0.757", "H 0.212 -3.894 -0.621", "H -1.824 -0.099 1.998", "H -0.221 1.418 1.808", "H -0.469 -3.528 0.833", "H -0.027 1.199 3.374", "H 1.267 1.421 -0.040", "H 1.889 1.013 -1.391", "H 1.297 2.056 -3.507", "H 0.306 1.236 -2.624", "H -2.660 1.155 0.601", "H -1.940 -0.829 0.657"], "intermediate 2": ["O -0.496 -1.105 -0.829", "Si 0.924 -1.337 -0.003", "O 0.897 -1.169 1.635", "O 2.284 -1.909 -0.773", "N 0.412 -3.201 0.224", "O 0.107 1.159 2.801", "O -0.095 2.207 0.366", "P -1.302 2.337 -0.603", "O -2.620 1.929 0.249", "O -1.541 3.750 -1.062", "O -1.152 1.305 -1.734", "O 1.500 0.417 -0.272", "O 1.281 1.099 -2.829", "O -2.584 -0.690 0.980", "H -0.704 -0.198 -1.205", "H 0.736 -0.286 2.053", "H 2.945 -1.254 -1.038", "H 1.091 -3.724 0.785", "H 0.328 -3.693 -0.671", "H -2.204 -0.775 1.868", "H -0.049 1.654 1.952", "H -0.492 -3.290 0.697", "H 0.761 1.684 3.285", "H 0.831 1.187 0.048", "H 1.629 0.647 -1.238", "H 1.651 1.962 -3.068", "H 0.340 1.280 -2.547", "H -2.616 0.983 0.556", "H -1.862 -0.969 0.372"], "saddle 4": ["O -0.304 -1.055 -0.881", "Si 1.021 -1.274 0.104", "O 0.801 -1.172 1.736", "O 2.460 -1.830 -0.530", "N 0.506 -3.158 0.223", "O 0.013 1.166 2.946", "O -0.027 2.207 0.485", "P -1.179 2.370 -0.559", "O -2.530 1.887 0.188", "O -1.408 3.808 -0.930", "O -0.921 1.410 -1.726", "O 1.577 0.466 -0.042", "O 1.619 1.264 -2.614", "O -2.620 -0.796 0.600", "H -0.483 -0.139 -1.240", "H 0.621 -0.299 2.164", "H 3.140 -1.161 -0.696", "H 1.129 -3.689 0.839", "H 0.525 -3.625 -0.689", "H -3.382 -1.187 0.147", "H -0.873 0.982 3.293", "H -0.442 -3.268 0.594", "H -0.138 1.651 2.093", "H 0.828 1.281 0.235", "H 1.814 0.727 -0.973", "H 2.001 2.140 -2.773", "H 0.659 1.426 -2.406", "H -2.571 0.908 0.361", "H -1.839 -1.041 0.050"], "intermediate 3": ["O 2.131 -0.059 0.842", "Si 1.253 0.760 -0.310", "O 1.340 0.247 -1.900", "O 0.599 2.252 0.050", "N 2.919 1.761 -0.692", "O -2.181 2.333 0.634", "O -2.137 0.596 -1.437", "P -1.432 -0.691 -0.767", "O -0.244 -0.113 0.075", "O -2.394 -1.378 0.168", "O -0.899 -1.508 -1.926", "O 0.870 -3.363 -1.020", "O 1.141 -2.551 1.604", "O -3.066 0.288 2.188", "H 1.706 -0.878 1.184", "H 0.661 -0.415 -2.145", "H -0.348 2.251 0.301", "H 3.257 2.270 0.130", "H 2.789 2.452 -1.436", "H -2.726 3.131 0.701", "H -2.532 1.693 1.308", "H 3.676 1.139 -0.990", "H -2.829 -0.388 1.495", "H 0.230 -2.705 -1.401", "H 1.712 -3.173 -1.461", "H 0.241 -2.482 1.955", "H -2.275 1.321 -0.771", "H -2.487 0.094 2.940", "H 1.023 -2.882 0.679"], "saddle 5": ["O 1.819 -0.658 0.491", "Si 1.858 0.898 0.087", "O 1.515 1.279 -1.442", "O 1.490 1.996 1.242", "N 3.690 1.158 0.059", "O -0.222 -1.723 -2.805", "O -2.558 2.322 -0.928", "P -1.744 0.908 -0.800", "O -0.821 1.017 0.416", "O -2.773 -0.200 -0.667", "O -0.935 0.865 -2.099", "O -1.734 -2.632 -0.570", "O -0.054 -2.131 1.539", "O -1.463 -0.083 2.735", "H 1.045 -1.178 0.879", "H 0.557 1.142 -1.762", "H 0.515 2.070 1.298", "H 4.120 1.007 0.980", "H 3.947 2.110 -0.233", "H -0.463 -0.787 -2.610", "H -0.698 -2.218 -2.108", "H 4.161 0.517 -0.591", "H -1.259 0.398 1.881", "H -2.199 -1.743 -0.596", "H -2.431 -3.303 -0.525", "H -0.575 -1.494 2.084", "H -3.162 2.476 -0.184", "H -0.955 0.383 3.416", "H -0.670 -2.395 0.812"]}, "run_times": ["search by a learned potential (OrbMol-v2) plus a model of solvation (29 atoms): 689 s on 32 vCPUs (AMD EPYC).", "convergence of saddles, with the descents to their ends, by B3LYP-D4 in C-PCM water, in PySCF, 7 runs (29 atoms): 601 to 1,357 s each on 16 vCPUs (AMD EPYC, Intel Xeon).", "relaxation of the lowest candidates by B3LYP-D4 in C-PCM water, in PySCF, 6 runs (29 atoms): 51 to 574 s each on 16 vCPUs (AMD EPYC, Intel Xeon).", "vibrations by B3LYP-D4 in C-PCM water, in PySCF, 10 runs (29 atoms): 505 to 957 s each on 32 vCPUs (AMD EPYC, Intel Xeon).", "def2-TZVPD single points in PySCF, in four functionals in SMD water, and in ωB97M-V also in C-PCM and a vacuum, 13 runs (29 atoms): 635 to 960 s each on 8 vCPUs (AMD EPYC, Intel Xeon).", "search by a learned potential (OrbMol-v2) plus a model of solvation, 4 runs (3 to 10 atoms): 10 to 237 s each on 4 vCPUs (AMD EPYC).", "relaxation of the lowest candidates by B3LYP-D4 in C-PCM water, in PySCF, 4 runs (3 to 10 atoms): 17 to 100 s each on 4 vCPUs (AMD EPYC, Intel Xeon).", "vibrations by B3LYP-D4 in C-PCM water, in PySCF, 4 runs (3 to 10 atoms): 7 to 106 s each on 4 vCPUs (AMD EPYC).", "search by a learned potential (OrbMol-v2) plus a model of solvation, 2 runs (19 atoms): 402 to 856 s each on 16 vCPUs (AMD EPYC).", "relaxation of the lowest candidates by B3LYP-D4 in C-PCM water, in PySCF (19 atoms): 188 s on 8 vCPUs (AMD EPYC).", "vibrations by B3LYP-D4 in C-PCM water, in PySCF (19 atoms): 264 s on 16 vCPUs (AMD EPYC).", "def2-TZVPD single points in PySCF, in four functionals in SMD water, and in ωB97M-V also in C-PCM and a vacuum, 5 runs (3 to 19 atoms): 14 to 377 s each on 4 vCPUs (AMD EPYC, Intel Xeon)."]}